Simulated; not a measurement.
{"formula": "Mg5Ag6Ga", "space_group": "Immm", "property": "plasma frequency and Fermi velocity", "method": {"name": "r²SCAN", "program": "The DFT code and BoltzTraP2 26.3.1", "known_error": "In our tests on 28 metals, its plasma frequencies missed the measured ones by 13% in the median and were mostly too high, most of all in the magnets Fe and FeSn, at 1.7 and 2.6 times the measured."}, "notes": ["BoltzTraP2 interpolated the bands from 3112 irreducible k-points. The sums over the Fermi surface are at 300 K, without spin–orbit coupling. The plasma frequency is Drude's, unscreened. All electrons are taken to have one mean free path λ, which isn't calculated. Correlations that make electrons heavier are left out."], "structure": {"cell": {"a": 4.61, "b": 6.666, "c": 13.811}, "sites": [["Mg", "2a", 0, 0, 0], ["Mg", "4i", 0, 0, 0.328], ["Mg", "4j", 0.5, 0, 0.1649], ["Ag", "4h", 0, 0.2377, 0.5], ["Ag", "8l", 0, 0.2566, 0.1629], ["Ga", "2d", 0.5, 0, 0.5]], "relaxed_in": "r²SCAN", "starting_structure": "a calculated one from the Alexandria database"}, "values": {"plasma_frequency_eV": 7.08, "rms_fermi_velocity_1e5_m_per_s": 11.8, "resistivity_times_mean_free_path_1e-16_ohm_m2": 12.0, "lowest_plasma_frequency_eV": 6.8, "highest_plasma_frequency_eV": 7.3, "resistivity_times_mean_free_path_along_best_axis_1e-16_ohm_m2": 11.2, "resistivity_times_mean_free_path_along_worst_axis_1e-16_ohm_m2": 13.1}, "ground_state": {"method": "r²SCAN", "program": "dft", "energy_above_hull_meV_per_atom": 3, "magnetic_order": "none"}, "notes_on_the_results": {"notes": ["The plasma frequency is 7.30 eV along a, 7.14 along b and 6.80 along c, with a root mean square of 7.08. On their own k-mesh, these sums have 0.25 states per eV and atom at the Fermi level.", "The resistivity times λ is 11.2 × 10⁻¹⁶ Ω m² along a, 11.7 along b and 13.1 along c, with a harmonic mean of 12.0."]}, "run_times": {"this_property": ["r²SCAN single point with band energies, 13 runs (12 atoms, 192 k-points): from 9 s (bands at 66 k-points) to 34 s (bands at 778 k-points) on 16 vCPUs (AMD EPYC), summing to 4.9 min.", "BoltzTraP2, band interpolation and Boltzmann transport, 5 runs (12 atoms): from 15 s (7 bands, 66 irreducible k-points) to 82 s (8 bands, 3,112 irreducible k-points) on 4 vCPUs (AMD EPYC), summing to 2.5 min.", "Together these used 89 vCPU-minutes."]}}